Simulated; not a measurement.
{"formula": "Ga3Bi", "space_group": "P4mm", "property": "orbital make-up of the electronic states", "method": {"name": "r²SCAN, with Löwdin's projections of the states", "program": "our DFT code", "known_error": "In our tests on 61 crystals, our DFT code and VASP agreed within 0.05 eV on a centre and 1 point on a share nine times in ten, but another choice of orbitals often changes a share by 10 to 60% of itself, and typically moves a centre by 0.1 eV, or by 0.3 for an early metal's d and 0.7 for a metal's p."}, "notes": ["Our DFT code projects the states on free atoms' orbitals, made orthogonal by Löwdin's method, and our own script averages over energy, so counts and shares are approximate.", "A shell's centre is the mean energy of the middle 80% of its filled states, over all its element's atoms, and its marks are the means around their 10% and 90% points. Its count includes its share of the bonds, so a formally empty shell has one too.", "Energies are from the Fermi level, and states are counted down to −17 eV. A shell may have gaps between its marks, so its centre is a mean and needn't be a level. Weight in a distant band can pull a mark far out, and the centre too.", "Densities of states are of both spins, and are converged to about 5%, except beside narrow peaks and in dips. Those at the Fermi level are averaged over about 0.1 eV, so beside a steep edge they take in its tail.", "The rest of the states lies in shells that aren't named, such as most elements' outer s, or in no orbital, as between the atoms.", "These states are calculated without spin–orbit coupling, which would split Bi 6p."], "values": {"filled_shells": {"Ga 4s": {"electrons_per_atom": 1.2, "centre_eV": -5.59, "lower_mark_eV": -9.8, "upper_mark_eV": -1.3}, "Ga 4p": {"electrons_per_atom": 1.9, "centre_eV": null, "lower_mark_eV": null, "upper_mark_eV": -0.7}, "Bi 6s": {"electrons_per_atom": 1.8, "centre_eV": -10.56, "lower_mark_eV": -12.3, "upper_mark_eV": -4.3}, "Bi 6p": {"electrons_per_atom": 2.8, "centre_eV": -2.91, "lower_mark_eV": -6.7, "upper_mark_eV": -0.6}}, "states_at_the_fermi_level_per_eV_per_atom": 0.4, "mean_states_per_eV_per_atom_in_ranges_from_the_fermi_level": {"−1.5 to 0 eV": 0.45, "−0.3 to 0 eV": 0.42, "0 to 0.3 eV": 0.37, "0 to 1.5 eV": 0.39}, "shares_at_the_fermi_level_percent": {"Ga 4p": 46, "Bi 6p": 31, "Ga 4s": 19, "Bi 6s": 2, "the rest": 2}, "states_at_the_fermi_level_per_eV_per_atom_of_its_element": {"Ga 4s": 0.1, "Ga 4p": 0.25, "Bi 6s": 0.027, "Bi 6p": 0.49}}, "structure": {"cell": {"a": 3.932, "c": 5.858}, "sites": [["Ga", "1a", 0, 0, 0], ["Ga", "2c", 0.5, 0, 0.3213], ["Bi", "1b", 0.5, 0.5, 0.705]], "relaxed_in": "r²SCAN", "starting_structure": "a calculated one from the Alexandria database"}, "ground_state": {"method": "r²SCAN", "program": "our DFT code", "energy_above_hull_meV_per_atom": 165, "magnetic_order": "none"}, "notes_on_the_results": {"notes": ["Part of Ga 4p lies far down, among the s bands, which pull its lower mark down to −10.1 eV, and can pull its centre too, which comes out at −3.89 eV, so neither is given as a value.", "Within 1.5 eV of the Fermi level the density of states, per eV and atom and averaged over about 0.1 eV, is highest (0.51) at −1.05 eV. Within 1.5 eV of the Fermi level it is lowest (0.36) at +0.20 eV."]}, "run_times": {"this_property": ["Our DFT code, r²SCAN single point with density of states (4 atoms, 486 k-points, 3,179-point k-mesh for the density of states): 48 s on 4 vCPUs (Intel Xeon)."]}}